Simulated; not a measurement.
{"series": "Atoms on a site of W, in monolayer WSe₂ under 2% biaxial tension", "what_changes": "what is put in", "about": "These values are gathered from the members' own records, and the series may have further members that aren't given here. A pair of members is compared in the methods that have both. The methods disagree on it if two put it in opposite orders, each by more than any stated margin, and it's otherwise too close to tell if one is within that margin. Signs are counted likewise. A percentage is null where the mean size is within the margin. Agreement between methods doesn't show that they're right.", "quantities": [{"quantity": "the neutral defect's formation energy, with every element from its own phase, in eV", "methods_and_checks": ["Plane-wave DFT, of single defects or pairs in free-standing monolayers, in cells of 72 to 252 sites at Γ, with no spin–orbit coupling. Each charge's lowest shape and spin was searched for, and charged cells are corrected to a lone defect. HSE06, r²SCAN+rVV10 and rev-vdW-DF2 are relaxed on their own lattices. The screened hybrid, whose exact exchange follows the sheet's screening, is a single point on HSE06's structure. X_Y is X on a site of Y, v a vacancy, ad an adatom and i an interstitial. The levels missed their lab check, by about 15% of the gap against 12 that were measured on substrates, and ordered those no better than chance. HSE06's type of doping was right in 24 of 26 cases. No formation energy was checked against a measurement."], "members": [{"member": "v_W", "HSE06": 5.74, "r²SCAN+rVV10": 5.18, "rev-vdW-DF2": 4.91}, {"member": "Ti_W", "HSE06": -0.92, "r²SCAN+rVV10": -1.12, "rev-vdW-DF2": -0.86}, {"member": "V_W", "note": "Its reservoir is a metal that HSE06 suits poorly.", "HSE06": -0.29, "r²SCAN+rVV10": -0.35, "rev-vdW-DF2": -0.2}, {"member": "Cr_W", "note": "Its reservoir is a metal that HSE06 suits poorly.", "HSE06": 1.07, "r²SCAN+rVV10": 0.59, "rev-vdW-DF2": 0.42}, {"member": "Mn_W", "note": "Its reservoir is a metal that HSE06 suits poorly.", "HSE06": 1.76, "r²SCAN+rVV10": 1.29, "rev-vdW-DF2": 1.34}, {"member": "Fe_W", "note": "Its reservoir is a metal that HSE06 suits poorly.", "HSE06": 2.41, "r²SCAN+rVV10": 2.47, "rev-vdW-DF2": 2.15}, {"member": "Co_W", "note": "Its reservoir is a metal that HSE06 suits poorly.", "HSE06": 3.02, "r²SCAN+rVV10": 3.04, "rev-vdW-DF2": 3.11}, {"member": "Ni_W", "note": "Its reservoir is a metal that HSE06 suits poorly.", "HSE06": 3.39, "r²SCAN+rVV10": 3.13, "rev-vdW-DF2": 3.09}, {"member": "Se_W", "HSE06": 4.85, "r²SCAN+rVV10": 4.37, "rev-vdW-DF2": 4.08}, {"member": "Zr_W", "note": "At the charge 0, r²SCAN+rVV10 has another shape or spin than HSE06, and rev-vdW-DF2 starts from that.", "HSE06": -1.45, "r²SCAN+rVV10": -1.64, "rev-vdW-DF2": -1.31}, {"member": "Nb_W", "note": "In rev-vdW-DF2 a carrier spreads over the cell, unlike in HSE06.", "HSE06": -1.04, "r²SCAN+rVV10": -1.11, "rev-vdW-DF2": -0.91}, {"member": "Mo_W", "HSE06": -0.38, "r²SCAN+rVV10": -0.45, "rev-vdW-DF2": -0.39}, {"member": "Ru_W", "note": "Its reservoir is a metal that HSE06 suits poorly.", "HSE06": 1.72, "r²SCAN+rVV10": 1.91, "rev-vdW-DF2": 1.89}, {"member": "Sn_W", "HSE06": 3.83, "r²SCAN+rVV10": 3.46, "rev-vdW-DF2": 3.45}, {"member": "Hf_W", "note": "At the charge 0, r²SCAN+rVV10 has another shape or spin than HSE06, and rev-vdW-DF2 starts from that.", "HSE06": -1.23, "r²SCAN+rVV10": -1.43, "rev-vdW-DF2": -1.09}, {"member": "Ta_W", "HSE06": -0.87, "r²SCAN+rVV10": -0.88, "rev-vdW-DF2": -0.71}, {"member": "Re_W", "note": "Its reservoir is a metal that HSE06 suits poorly.", "HSE06": 1.44, "r²SCAN+rVV10": 1.48, "rev-vdW-DF2": 1.48}], "agreement": {"margin": 0.1, "all methods": {"on_each_member's_sign": {"agree": 17, "disagree": 0}, "on_each_pair's_order": {"agree": 130, "disagree": 1, "too_close_to_tell": 5}}, "r²SCAN+rVV10 against HSE06": {"on_each_member's_sign": {"agree": 17, "disagree": 0}, "on_each_pair's_order": {"agree": 130, "disagree": 1, "too_close_to_tell": 5}, "mean_difference": -0.183, "mean_absolute_difference_as_percent_of_the_mean_size": 10.5, "mean_absolute_difference_in_changes_between_members_as_percent_of_their_mean_size": 9.9}, "rev-vdW-DF2 against HSE06": {"on_each_member's_sign": {"agree": 17, "disagree": 0}, "on_each_pair's_order": {"agree": 130, "disagree": 1, "too_close_to_tell": 5}, "mean_difference": -0.153, "mean_absolute_difference_as_percent_of_the_mean_size": 13.1, "mean_absolute_difference_in_changes_between_members_as_percent_of_their_mean_size": 14.5}}}, {"quantity": "the (+1/0) level, in eV above the middle of each method's own gap", "methods_and_checks": ["Plane-wave DFT, of single defects or pairs in free-standing monolayers, in cells of 72 to 252 sites at Γ, with no spin–orbit coupling. Each charge's lowest shape and spin was searched for, and charged cells are corrected to a lone defect. HSE06, r²SCAN+rVV10 and rev-vdW-DF2 are relaxed on their own lattices. The screened hybrid, whose exact exchange follows the sheet's screening, is a single point on HSE06's structure. X_Y is X on a site of Y, v a vacancy, ad an adatom and i an interstitial. The levels missed their lab check, by about 15% of the gap against 12 that were measured on substrates, and ordered those no better than chance. HSE06's type of doping was right in 24 of 26 cases. No formation energy was checked against a measurement."], "members": [{"member": "v_W", "note": "HSE06's gap is 1.79 eV.", "HSE06": -0.82, "screened hybrid": -0.81, "r²SCAN+rVV10": -0.78, "rev-vdW-DF2": -0.79}, {"member": "Ti_W", "note": "HSE06's gap is 1.79 eV.", "HSE06": -0.96, "screened hybrid": -0.93, "r²SCAN+rVV10": -0.88, "rev-vdW-DF2": -0.87}, {"member": "V_W", "note": "HSE06's gap is 1.79 eV. The defect overlaps its images, so this value depends on the cell's size. In r²SCAN+rVV10 it moves by -0.14 eV from Γ to the zone's boundary.", "HSE06": -0.99, "screened hybrid": -0.97, "r²SCAN+rVV10": -0.93}, {"member": "Cr_W", "note": "HSE06's gap is 1.79 eV.", "HSE06": -1.03, "screened hybrid": -1.02, "r²SCAN+rVV10": -0.97}, {"member": "Mn_W", "note": "HSE06's gap is 1.79 eV.", "HSE06": -0.57, "screened hybrid": -0.43, "r²SCAN+rVV10": -0.4, "rev-vdW-DF2": -0.31}, {"member": "Fe_W", "note": "HSE06's gap is 1.79 eV.", "HSE06": -0.97, "screened hybrid": -0.78, "r²SCAN+rVV10": -0.62, "rev-vdW-DF2": -0.45}, {"member": "Co_W", "note": "HSE06's gap is 1.79 eV.", "HSE06": -0.67, "screened hybrid": -0.63, "r²SCAN+rVV10": -0.55, "rev-vdW-DF2": -0.23}, {"member": "Ni_W", "note": "HSE06's gap is 1.79 eV.", "HSE06": -0.71, "screened hybrid": -0.69, "r²SCAN+rVV10": -0.65, "rev-vdW-DF2": -0.63}, {"member": "Se_W", "note": "HSE06's gap is 1.79 eV.", "HSE06": -0.7, "screened hybrid": -0.69, "r²SCAN+rVV10": -0.7, "rev-vdW-DF2": -0.75}, {"member": "Zr_W", "note": "HSE06's gap is 1.79 eV. The defect overlaps its images, so this value depends on the cell's size. In r²SCAN+rVV10 it moves by -0.17 eV from Γ to the zone's boundary. At the charge 0, r²SCAN+rVV10 has another shape or spin than HSE06, and rev-vdW-DF2 starts from that.", "HSE06": -0.97, "screened hybrid": -0.94, "r²SCAN+rVV10": -0.89, "rev-vdW-DF2": -0.88}, {"member": "Nb_W", "note": "HSE06's gap is 1.79 eV. The defect overlaps its images, so this value depends on the cell's size. In r²SCAN+rVV10 it moves by -0.19 eV from Γ to the zone's boundary. At the charge +1, r²SCAN+rVV10 has another shape or spin than HSE06, and rev-vdW-DF2 starts from that.", "HSE06": -1.12, "screened hybrid": -1.07, "r²SCAN+rVV10": -0.98}, {"member": "Mo_W", "note": "No such level was found in or near the gap."}, {"member": "Ru_W", "note": "HSE06's gap is 1.79 eV.", "HSE06": -0.31, "screened hybrid": -0.24, "r²SCAN+rVV10": -0.23, "rev-vdW-DF2": -0.29}, {"member": "Sn_W", "note": "HSE06's gap is 1.79 eV.", "HSE06": -0.64, "screened hybrid": -0.62, "r²SCAN+rVV10": -0.62, "rev-vdW-DF2": -0.73}, {"member": "Hf_W", "note": "HSE06's gap is 1.79 eV. The defect overlaps its images, so this value depends on the cell's size. In r²SCAN+rVV10 it moves by -0.15 eV from Γ to the zone's boundary. At the charge 0, r²SCAN+rVV10 has another shape or spin than HSE06, and rev-vdW-DF2 starts from that.", "HSE06": -0.96, "screened hybrid": -0.93, "r²SCAN+rVV10": -0.88, "rev-vdW-DF2": -0.87}, {"member": "Ta_W", "note": "HSE06's gap is 1.79 eV. The defect overlaps its images, so this value depends on the cell's size. In r²SCAN+rVV10 it moves by -0.17 eV from Γ to the zone's boundary. At the charge +1, r²SCAN+rVV10 has another shape or spin than HSE06, and rev-vdW-DF2 starts from that.", "HSE06": -1.11, "screened hybrid": -1.07, "r²SCAN+rVV10": -0.97}, {"member": "Re_W", "note": "HSE06's gap is 1.79 eV.", "HSE06": 0.19, "screened hybrid": 0.21, "r²SCAN+rVV10": 0.18, "rev-vdW-DF2": 0.16}], "agreement": {"margin": 0.1, "all methods": {"on_each_member's_sign": {"agree": 16, "disagree": 0}, "on_each_pair's_order": {"agree": 74, "disagree": 4, "too_close_to_tell": 42}}, "screened hybrid against HSE06": {"on_each_member's_sign": {"agree": 16, "disagree": 0}, "on_each_pair's_order": {"agree": 89, "disagree": 0, "too_close_to_tell": 31}, "mean_difference": 0.0456, "mean_absolute_difference_as_percent_of_the_mean_size": 5.7, "mean_absolute_difference_in_changes_between_members_as_percent_of_their_mean_size": 13.1}, "r²SCAN+rVV10 against HSE06": {"on_each_member's_sign": {"agree": 16, "disagree": 0}, "on_each_pair's_order": {"agree": 78, "disagree": 1, "too_close_to_tell": 41}, "mean_difference": 0.0919, "mean_absolute_difference_as_percent_of_the_mean_size": 11.7, "mean_absolute_difference_in_changes_between_members_as_percent_of_their_mean_size": 24.4}, "rev-vdW-DF2 against HSE06": {"on_each_member's_sign": {"agree": 12, "disagree": 0}, "on_each_pair's_order": {"agree": 41, "disagree": 4, "too_close_to_tell": 21}, "mean_difference": 0.121, "mean_absolute_difference_as_percent_of_the_mean_size": 21.1, "mean_absolute_difference_in_changes_between_members_as_percent_of_their_mean_size": 58.3}}}, {"quantity": "the (0/-1) level, in eV above the middle of each method's own gap", "methods_and_checks": ["Plane-wave DFT, of single defects or pairs in free-standing monolayers, in cells of 72 to 252 sites at Γ, with no spin–orbit coupling. Each charge's lowest shape and spin was searched for, and charged cells are corrected to a lone defect. HSE06, r²SCAN+rVV10 and rev-vdW-DF2 are relaxed on their own lattices. The screened hybrid, whose exact exchange follows the sheet's screening, is a single point on HSE06's structure. X_Y is X on a site of Y, v a vacancy, ad an adatom and i an interstitial. The levels missed their lab check, by about 15% of the gap against 12 that were measured on substrates, and ordered those no better than chance. HSE06's type of doping was right in 24 of 26 cases. No formation energy was checked against a measurement."], "members": [{"member": "v_W", "note": "HSE06's gap is 1.79 eV.", "HSE06": 0.17, "screened hybrid": 0.18, "r²SCAN+rVV10": 0.19, "rev-vdW-DF2": 0.22}, {"member": "Ti_W", "note": "HSE06's gap is 1.79 eV.", "HSE06": -0.11, "screened hybrid": -0.1, "r²SCAN+rVV10": -0.09, "rev-vdW-DF2": -0.13}, {"member": "V_W", "note": "HSE06's gap is 1.79 eV. In r²SCAN+rVV10 with spin–orbit coupling a carrier spreads over the cell, unlike in HSE06.", "HSE06": -0.16, "screened hybrid": -0.19, "r²SCAN+rVV10": -0.17, "rev-vdW-DF2": -0.23}, {"member": "Cr_W", "note": "HSE06's gap is 1.79 eV.", "HSE06": 0.54, "screened hybrid": 0.59, "r²SCAN+rVV10": 0.61, "rev-vdW-DF2": 0.77}, {"member": "Mn_W", "note": "HSE06's gap is 1.79 eV.", "HSE06": 0.43, "screened hybrid": 0.45, "r²SCAN+rVV10": 0.43, "rev-vdW-DF2": 0.52}, {"member": "Fe_W", "note": "HSE06's gap is 1.79 eV.", "HSE06": 0.32, "screened hybrid": 0.34, "r²SCAN+rVV10": 0.35, "rev-vdW-DF2": 0.81}, {"member": "Co_W", "note": "HSE06's gap is 1.79 eV.", "HSE06": 0.21, "screened hybrid": 0.27, "r²SCAN+rVV10": 0.28, "rev-vdW-DF2": 0.33}, {"member": "Ni_W", "note": "HSE06's gap is 1.79 eV. At the charge -1, r²SCAN+rVV10 has another shape or spin than HSE06, and rev-vdW-DF2 starts from that.", "HSE06": 0.25, "screened hybrid": 0.42, "r²SCAN+rVV10": 0.38, "rev-vdW-DF2": 0.32}, {"member": "Se_W", "note": "HSE06's gap is 1.79 eV.", "HSE06": 0.43, "screened hybrid": 0.46, "r²SCAN+rVV10": 0.49, "rev-vdW-DF2": 0.5}, {"member": "Zr_W", "note": "HSE06's gap is 1.79 eV. At the charge 0, r²SCAN+rVV10 has another shape or spin than HSE06, and rev-vdW-DF2 starts from that.", "HSE06": -0.17, "screened hybrid": -0.14, "r²SCAN+rVV10": -0.13, "rev-vdW-DF2": -0.17}, {"member": "Nb_W", "note": "HSE06's gap is 1.79 eV. In rev-vdW-DF2 and r²SCAN+rVV10 with spin–orbit coupling a carrier spreads over the cell, unlike in HSE06.", "HSE06": -0.37, "screened hybrid": -0.33, "r²SCAN+rVV10": -0.27, "rev-vdW-DF2": -0.26}, {"member": "Mo_W", "note": "No such level was found in or near the gap."}, {"member": "Ru_W", "note": "HSE06's gap is 1.79 eV.", "HSE06": 0.8, "screened hybrid": 0.82, "r²SCAN+rVV10": 0.78, "rev-vdW-DF2": 0.79}, {"member": "Sn_W", "note": "HSE06's gap is 1.79 eV.", "HSE06": 0.13, "screened hybrid": 0.15, "r²SCAN+rVV10": 0.14, "rev-vdW-DF2": 0.11}, {"member": "Hf_W", "note": "HSE06's gap is 1.79 eV. At the charge 0, r²SCAN+rVV10 has another shape or spin than HSE06, and rev-vdW-DF2 starts from that.", "HSE06": -0.15, "screened hybrid": -0.13, "r²SCAN+rVV10": -0.11, "rev-vdW-DF2": -0.16}, {"member": "Ta_W", "note": "HSE06's gap is 1.79 eV. In r²SCAN+rVV10 with spin–orbit coupling a carrier spreads over the cell, unlike in HSE06.", "HSE06": -0.35, "screened hybrid": -0.31, "r²SCAN+rVV10": -0.26, "rev-vdW-DF2": -0.25}, {"member": "Re_W", "note": "HSE06's gap is 1.79 eV.", "HSE06": 0.99, "screened hybrid": 1.03, "r²SCAN+rVV10": 0.97, "rev-vdW-DF2": 0.93}], "agreement": {"margin": 0.1, "all methods": {"on_each_member's_sign": {"agree": 15, "disagree": 0, "too_close_to_tell": 1}, "on_each_pair's_order": {"agree": 92, "disagree": 2, "too_close_to_tell": 26}}, "screened hybrid against HSE06": {"on_each_member's_sign": {"agree": 15, "disagree": 0, "too_close_to_tell": 1}, "on_each_pair's_order": {"agree": 103, "disagree": 0, "too_close_to_tell": 17}, "mean_difference": 0.0344, "mean_absolute_difference_as_percent_of_the_mean_size": 10.9, "mean_absolute_difference_in_changes_between_members_as_percent_of_their_mean_size": 8.3}, "r²SCAN+rVV10 against HSE06": {"on_each_member's_sign": {"agree": 15, "disagree": 0, "too_close_to_tell": 1}, "on_each_pair's_order": {"agree": 101, "disagree": 0, "too_close_to_tell": 19}, "mean_difference": 0.0394, "mean_absolute_difference_as_percent_of_the_mean_size": 13.1, "mean_absolute_difference_in_changes_between_members_as_percent_of_their_mean_size": 11.3}, "rev-vdW-DF2 against HSE06": {"on_each_member's_sign": {"agree": 16, "disagree": 0}, "on_each_pair's_order": {"agree": 95, "disagree": 2, "too_close_to_tell": 23}, "mean_difference": 0.0713, "mean_absolute_difference_as_percent_of_the_mean_size": 27.2, "mean_absolute_difference_in_changes_between_members_as_percent_of_their_mean_size": 29.7}}}]}